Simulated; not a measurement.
{"formula": "KSiBO4", "space_group": "P31c", "property": "relaxed structure and formation energy", "method": {"name": "r²SCAN", "program": "dft", "known_error": "On oxides and halides in our tests, it missed measured formation enthalpies by 0.07 eV per atom and volumes by 1% on average. Its competing phases and elements may have used any of our builds. Put on one zero, their energies agreed within 0.13 meV per atom in nine of ten, but about one magnetic run in fifty ended in another state."}, "notes": ["A learned potential took the relaxation's first steps, and DFT finished it. No distortion of lower symmetry was looked for, except any that an order of spins or orbitals brings, so the crystal may be unstable against one.", "The hull is built from a list of measured and predicted phases of these elements, in the same method. Most of those were relaxed by a learned potential and then loosely by DFT, which in a few left the potential's cell as it was.", "A label such as O1 counts that element's sites, in the structure's order.", "The formation energy is relative to bcc K, diamond Si, α-rhombohedral B and O₂ molecules.", "Our list of phases has no other structure of this formula, so none was compared.", "The gap in r²SCAN is typically 20 to 30% too narrow, by our tests."], "values": {"formation_energy_eV_per_atom": -2.717, "energy_above_hull_meV_per_atom": 25, "cohesive_energy_eV_per_atom": 6.01, "band_gap_eV": 6.09, "gap_is_direct": true, "least_direct_gap_eV": 6.09, "density_g_per_cm3": 2.89, "volume_Å3_per_atom": 11.64, "magnetic_order": "none", "dimensions_of_bonding": 3, "is_polar": true, "nearest_neighbours_Å": {"B–O": 1.47, "Si–O": 1.61, "K–O": 2.73}, "neighbours": {"K": "9 O (3 at 2.73, 3 at 2.78 and 3 at 2.89 Å) [3 more O at 3.46 Å]", "Si": "4 O (1 at 1.61 and 3 at 1.62 Å) [SiO₄ tetrahedron]", "B": "4 O (3 at 1.47 and 1 at 1.48 Å)", "O1": "1 B at 1.48 Å, 1 Si at 1.61 Å (B–O–Si 180°) and 3 K at 2.78 Å", "O2": "1 B at 1.47 Å, 1 Si at 1.62 Å (B–O–Si 144°) and 2 K at 2.73 and 2.89 Å"}, "shortest_distances_of_other_pairs_Å": {"K–B": 3.13, "K–Si": 3.23}, "lowest_mixture_of_other_formulas": [{"formula": "KSi2BO6", "space_group": "P2_12_12_1", "share_of_atoms": 0.714, "formation_energy_eV_per_atom": -2.852, "structure_is_from": "the Materials Project"}, {"formula": "KBO2", "space_group": "R-3c", "share_of_atoms": 0.286, "formation_energy_eV_per_atom": -2.467, "structure_is_from": "the Materials Project"}], "energy_above_that_mixture_meV_per_atom": 25}, "structure": {"cell": {"a": 4.811, "c": 8.133}, "sites": [["K", "2a", 0, 0, 0], ["Si", "2b", "1/3", "2/3", 0.2017], ["B", "2b", "1/3", "2/3", 0.8215], ["O", "2b", "1/3", "2/3", 0.0033], ["O", "6c", 0.0183, 0.4109, 0.764]], "relaxed_in": "r²SCAN", "before_relaxation": {"source": "a calculated one, made by putting other elements into a structure from the Materials Project or the Crystallography Open Database and relaxing it with the learned potential PET-OMat", "space_group": "P31c", "cell": {"a": 4.876, "c": 8.182}, "sites": [["K", "2a", 0, 0, 0], ["Si", "2b", "1/3", "2/3", 0.202], ["B", "2b", "1/3", "2/3", 0.8215], ["O", "2b", "1/3", "2/3", 0.0031], ["O", "6c", 0.0184, 0.4147, 0.7639]]}}, "notes_on_the_results": {"notes": ["Through its 4 O, Si shares corners with 4 B. Through its 4 O, B shares corners with 4 Si. That count leaves out K.", "No moments survive from a start with parallel spins.", "The band gap is direct, at Γ."]}, "run_times": {"relaxation_and_ground_state": ["The learned potential PET-MAD, first guess at the structure, which DFT may not use (14 atoms): 13 s on 4 vCPUs (AMD EPYC).", "r²SCAN single point, 2 runs (14 atoms): 14 s (320 k-points) and 15 s (75 k-points, spin-polarised) on 4 vCPUs (Intel Xeon).", "r²SCAN relaxation (14 atoms, 75 k-points, 5 steps): 22 s on 4 vCPUs (Intel Xeon).", "r²SCAN single point with band energies, 2 runs (14 atoms, 75 k-points): 10 s (bands at 3 k-points) and 21 s (bands at 68 k-points) on 4 vCPUs (Intel Xeon).", "Together these used 6.3 vCPU-minutes."]}}